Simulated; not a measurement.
{"formula": "SrMgNiH4", "space_group": "P2_13", "property": "dielectric response", "method": {"name": "r²SCAN perturbation theory, at 0 K", "program": "dft", "known_error": "In our tests against measurements, in r²SCAN, electronic permittivities over 5, in transition metals' compounds, were typically 16% too high (12 crystals), and static ones under 20 in those compounds were 13% off (10, mostly measured at room temperature)."}, "notes": ["The indices and the reflectance, at normal incidence, hold well below the gap and above the vibrations, and the polarisability is by Clausius and Mossotti's relation.", "Tensors have x along a and y in the plane of a and b, and a Born tensor is that of the atom at its site's listed position, with a row for each direction of the field. An element's sites are numbered in the structure's order.", "The listed frequencies are harmonic, at Γ and transverse, with each degenerate set given once. Stability away from Γ wasn't calculated.", "The static permittivity is for a cell that keeps its shape, so it leaves out any part from a piezoelectric strain.", "The remaining notes are on the crystal's structure and ground state.", "The gap in r²SCAN is typically 20 to 30% too narrow, by our tests."], "caution": "Some of these results are doubtful; see the notes after them.", "values": {"static_permittivity": 17.4, "electronic_permittivity": 6.35, "ionic_permittivity": 11.0, "refractive_index": 2.52, "principal_refractive_indices": [2.52, 2.52, 2.52], "birefringence": 0.0, "reflectance_below_the_gap": 0.187, "electronic_polarisability_Å3_per_formula_unit": 12.4, "static_permittivity_tensor": [[17.4, 0, 0], [0, 17.4, 0], [0, 0, 17.4]], "electronic_permittivity_tensor": [[6.35, 0, 0], [0, 6.35, 0], [0, 0, 6.35]], "born_charges_e": [{"site": "Sr", "mean": 2.31, "tensor": [[2.31, -0.01, -0.04], [-0.04, 2.31, -0.01], [-0.01, -0.04, 2.31]]}, {"site": "Mg", "mean": 1.82, "tensor": [[1.82, -0.37, -0.19], [-0.19, 1.82, -0.37], [-0.37, -0.19, 1.82]]}, {"site": "Ni", "mean": -1.74, "tensor": [[-1.74, 0.01, 0.08], [0.08, -1.74, 0.01], [0.01, 0.08, -1.74]]}, {"site": "H1", "mean": -0.73, "tensor": [[-0.73, -0.18, -0.15], [-0.15, -0.73, -0.18], [-0.18, -0.15, -0.73]]}, {"site": "H2", "mean": -0.55, "tensor": [[-0.47, -0.01, 0.16], [-0.03, -0.5, -0.01], [0.21, 0.01, -0.68]]}], "infrared_active_frequencies_cm-1": [77, 116, 133, 154, 193, 226, 280, 309, 439, 475, 515, 707, 766, 788, 796, 806, 1503, 1558, 1565, 1602], "permittivity_that_each_adds": [4.74, 0.66, 2.72, 0.07, 0.05, 0.37, 1.11, 0.07, 0.05, 0.02, 0.42, 0.0, 0.37, 0.01, 0.04, 0.14, 0.15, 0.0, 0.04, 0.01], "other_optical_frequencies_cm-1": [61, 109, 121, 143, 185, 286, 482, 541, 771, 778, 808, 1500, 1552, 1615], "highest_polar_longitudinal_frequency_cm-1": 1603}, "structure": {"cell": {"a": 6.873}, "sites": [["Sr", "4a", 0.337, 0.337, 0.337], ["Mg", "4a", 0.652, 0.652, 0.652], ["Ni", "4a", 0.0612, 0.0612, 0.0612], ["H", "4a", 0.9279, 0.9279, 0.9279], ["H", "12b", 0.0398, 0.5816, 0.2337]], "relaxed_in": "r²SCAN", "starting_structure": "a measured one, of the deuterated compound, from the Crystallography Open Database"}, "ground_state": {"method": "r²SCAN", "program": "dft", "energy_above_hull_meV_per_atom": 0, "magnetic_order": "none"}, "notes_on_the_results": {"notes": ["The k-mesh may be coarse for the vibrations. It wasn't refined further, since a small error in their forces would change the static permittivity by under 4%.", "Of the 11.0 that the ions add to the mean permittivity, 4.74 comes from the vibration at 77 cm⁻¹ (kinetic energy 83% Sr and 11% Ni), 2.72 from that at 133 cm⁻¹ (60% Sr and 29% Ni) and 1.11 from that at 280 cm⁻¹ (81% Mg and 17% Ni). The polar vibrations' mean frequency, weighted by what each adds and taken over inverse squares, is 104 cm⁻¹.", "The lowest optical vibration's kinetic energy is 99% Sr, and the highest one's 100% H."]}, "run_times": {"this_property": ["r²SCAN DFPT Γ-point phonons, permittivity and Born charges with their ground state (28 atoms, 54 k-points, further k-points of its own for the field's response): 38 s on 16 vCPUs (AMD EPYC)."]}}